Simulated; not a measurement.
{"formula": "C20H18I4N4O2", "space_group": "P-1", "property": "effective masses", "method": {"name": "r²SCAN+rVV10 without spin–orbit coupling or phonons, as the bare bands' conductivity masses, averaged over each edge's carriers at 300 K", "program": "The DFT code and BoltzTraP2 26.3.1"}, "notes": ["A carrier's mass is the harmonic mean over directions.", "The distance to the next band is the least at one k-point, among the states within 0.1 eV of the edge.", "Values are capped at 50 mₑ. A heavier mass is only rough, and the interpolation's noise can make it far too light.", "Coordinates of k are in the reciprocal axes of the conventional cell."], "caution": "Some of these results are doubtful; see the notes after them.", "values": {"electron_mass_mₑ": 0.14, "electron_masses_by_direction_mₑ": {"along a": 0.048, "at 6° from the normal to the ab plane": 8.8, "normal to the ac plane": 50}, "electron_density_of_states_mass_mₑ": 1.4, "effective_density_of_conduction_states_at_300_K_per_cm3": 4.1e+19, "conduction_bottom_at": "zone-boundary point k = (0, 0.5, 0)", "distance_to_the_next_conduction_band_eV": 0.05, "hole_mass_mₑ": 0.18, "hole_masses_by_direction_mₑ": {"along a": 0.059, "at 7° from the normal to the ab plane": 4.8, "normal to the ac plane": "over 50"}, "hole_density_of_states_mass_mₑ": 1.5, "effective_density_of_valence_states_at_300_K_per_cm3": 4.7e+19, "valence_top_at": "Γ", "distance_to_the_next_valence_band_eV": 0.08}, "structure": {"cell": {"a": 4.926, "b": 8.123, "c": 15.869, "alpha": 95.06, "beta": 97.19, "gamma": 98.76}, "sites": [["C", "2i", 0.0396, 0.0618, 0.4682], ["C", "2i", 0.0505, 0.451, 0.7645], ["C", "2i", 0.1329, 0.8638, 0.7257], ["C", "2i", 0.1359, 0.7709, 0.638], ["C", "2i", 0.2329, 0.5659, 0.2556], ["C", "2i", 0.3041, 0.4651, 0.7773], ["C", "2i", 0.4083, 0.0342, 0.857], ["C", "2i", 0.3202, 0.8891, 0.0993], ["C", "2i", 0.4215, 0.9438, 0.769], ["C", "2i", 0.4116, 0.5124, 0.203], ["H", "2i", 0.0008, 0.0408, 0.2817], ["H", "2i", 0.0604, 0.3133, 0.3828], ["H", "2i", 0.0395, 0.776, 0.7665], ["H", "2i", 0.2797, 0.1324, 0.8515], ["H", "2i", 0.3117, 0.9469, 0.8977], ["H", "2i", 0.3034, 0.6967, 0.6396], ["H", "2i", 0.3682, 0.9247, 0.5594], ["H", "2i", 0.519, 0.0327, 0.7294], ["H", "2i", 0.4479, 0.1528, 0.2235], ["O", "2i", 0.2847, 0.108, 0.4591], ["N", "2i", 0.1014, 0.8279, 0.0664], ["N", "2i", 0.1746, 0.8859, 0.5739], ["I", "2i", 0.2369, 0.3776, 0.0834], ["I", "2i", 0.4028, 0.682, 0.38]], "relaxed_in": "r²SCAN+rVV10", "starting_structure": "a measured one from the Crystallography Open Database"}, "ground_state": {"method": "r²SCAN+rVV10", "program": "dft", "energy_above_hull_meV_per_atom": 386, "magnetic_order": "none"}, "notes_on_the_results": {"notes": ["The valence band comes within 0.02 eV of its top at the zone-boundary point k = (0, 0.5, 0) too.", "Holes, whose edge lies at Γ: 0.059 mₑ along a, 4.81 at 7° from the normal to the ab plane and over 61 normal to the ac plane, with a harmonic mean of 0.18. Their band comes within 0.02 eV of that edge at the zone-boundary point k = (0, 0.5, 0), where the gap counts as direct. Their density-of-states mass, with all bands and valleys, is 1.51 mₑ. At the edge's own wavevector, the next band lies 0.15 eV lower. Among the states within 0.1 eV of the edge, that vertical distance falls to about 0.08 eV.", "The gap of these bands, 0.42 eV, is well under HSE06's with spin–orbit coupling, 0.82, so a light band's mass is probably too light.", "The remaining notes are on the crystal's structure and ground state.", "Its volume ends 7% smaller and its cell's b ends 7% shorter than in the measured structure from which it began. The calculation leaves out thermal and zero-point expansion.", "In r²SCAN+rVV10, a gap as narrow as this crystal's is often half the real one, or less."], "on_the_method": {"known_error": "These bands' gap is far from HSE06's, which our tests don't cover, and a light band's mass can then be off by a factor of two or more."}}, "run_times": {"this_property": ["r²SCAN+rVV10 single point with band energies, 6 runs (48 atoms, 36 k-points): from 18 s (bands at 52 k-points) to 70 s (bands at 320 k-points) on 16 vCPUs (AMD EPYC), summing to 5.6 min.", "BoltzTraP2, band interpolation and Boltzmann transport (48 atoms, 4 bands, 642 irreducible k-points): 25 s on 4 vCPUs (AMD EPYC).", "Together these used 91 vCPU-minutes."]}}